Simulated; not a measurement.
{"formula": "HfSi2", "space_group": "P6_222", "property": "electric field gradients and quadrupole couplings", "method": {"name": "r²SCAN", "program": "dft", "known_error": "In our tests on 74 crystals, 83 quadrupole couplings of various elements lay typically 10% from the measured ones, and within 25% four times in five, though small ones can be far off."}, "notes": ["The gradients are for atoms at rest. Vzz is the tensor's principal value of largest size. A coupling is the size of eQVzz/h, for the isotope's tabulated quadrupole moment Q (Stone, IAEA, INDC(NDS)-0833, 2021).", "Spin–orbit coupling is left out, which can move the gradients at and beside Hf. In our tests it moved some heavy elements' by next to nothing, and Bi's in Bi₂Se₃ by over half."], "caution": "Some of these results are doubtful; see the notes after them.", "structure": {"cell": {"a": 4.935, "c": 6.83}, "sites": [["Hf", "3c", 0.5, 0, 0], ["Si", "6i", 0.1585, 0.317, 0]], "relaxed_in": "r²SCAN", "starting_structure": "a calculated one from the Alexandria database"}, "values": {"sites": {"Hf": {"Vzz_1e21_V_per_m2": 4.77, "asymmetry": 0.01, "Vzz_axis": "at right angles to c (towards a neighbouring Si)", "isotope": "177Hf", "quadrupole_coupling_size_MHz": 389, "highest_NQR_line_MHz": 83.3}, "Si": {"Vzz_1e21_V_per_m2": -2.95, "asymmetry": 0.45}}}, "ground_state": {"method": "r²SCAN", "program": "dft", "energy_above_hull_meV_per_atom": 112, "magnetic_order": "none"}, "notes_on_the_results": {"notes": ["Among the atoms of Hf, Vzz lies along 3 different directions.", "At Si, a coarser mesh of k-points may change the gradient by up to a quarter, or by 0.04 × 10²¹ V/m² where it is small.", "The remaining notes are on the crystal's structure and ground state.", "Another structure of this formula, a measured one (COD 1538646) in space group Cmcm, lies 102 meV per atom below the crystal."]}, "run_times": {"this_property": ["r²SCAN single point with electric field gradients (9 atoms, 3,468 k-points): 19 s on 16 vCPUs (AMD EPYC).", "r²SCAN single point with electric field gradients (9 atoms, 1,690 k-points): 38 s on 4 vCPUs (AMD EPYC).", "Together these used 7.6 vCPU-minutes."]}}